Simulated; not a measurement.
{"formula": "Ti3SiC2", "space_group": "P6_3/mmc", "property": "relaxed structure and ground state", "method": {"name": "LAK", "program": "VASP 6.6.1", "in_general": "The crystal is relaxed with density functional theory in VASP, a plane-wave PAW code, using LAK, a meta-GGA functional, with spin. DFT starts from a learned potential's guess (PET-MAD or PET-OMat) where that lies near the starting structure, and from the starting structure too where the guess goes far. A few collinear magnetic orders are tried wherever a moment survives, and the relaxation keeps the starting symmetry unless such an order lowers it. All this is at 0 K, for perfectly ordered crystals, without zero-point energy, spin–orbit coupling, a Hubbard U or long-range dispersion forces. VASP gives the energies, forces and stresses, and our own optimiser moves the atoms and the cell, with the stress corrected for the finite cutoff."}, "structure": {"cell": {"a": 3.083, "c": 17.756}, "sites": [["Ti", "2a", 0, 0, 0], ["Ti", "4f", "1/3", "2/3", 0.1354], ["Si", "2b", 0, 0, 0.25], ["C", "4f", "1/3", "2/3", 0.5725]], "relaxed_in": "LAK", "starting_structure": "a measured one from the Crystallography Open Database", "before_relaxation": {"space_group": "P6_3/mmc", "cell": {"a": 3.058, "c": 17.623}, "sites": [["Ti", "2a", 0, 0, 0], ["Ti", "4f", "1/3", "2/3", 0.1355], ["Si", "2b", 0, 0, 0.25], ["C", "4f", "1/3", "2/3", 0.5722]]}}, "values": {"volume_Å3_per_atom": 12.18, "density_g_per_cm3": 4.45, "formation_energy_eV_per_atom": -0.813, "band_gap_eV": 0.0, "magnetic_order": "none"}, "measured": ["Measured at an unlisted temperature: a = 3.058 Å and c = 17.623 Å (Kisi et al., Journal of Physics and Chemistry of Solids, 1998; COD 9009647). The relaxed volume is 2.4% larger. In the measured cell, the relaxed fractional coordinates put every atom within 0.01 Å of its measured place."], "notes_on_the_results": {"notes": ["Relaxed Ti₃SiC₂: space group P6_3/mmc, 12 atoms in the primitive cell, 12.18 Å³ per atom, 4.45 g/cm³", "Neighbours: Ti1 has 6 C at 2.20 Å and 12 Ti (6 at 2.99 and 6 at 3.08 Å) [TiC₆ octahedron]. Ti2 has 3 C at 2.10 Å, 3 Si at 2.70 Å and 9 Ti (3 at 2.99 and 6 at 3.08 Å). Si has 6 Ti at 2.70 Å. C has 6 Ti (3 at 2.10 and 3 at 2.20 Å) [CTi₆ octahedron, angles 88 to 94°]. The shortest Si–Si distance is 3.08 Å.", "Formation energy: −0.813 eV per atom, from ω-Ti (space group P6/mmm, ferrimagnetic in LAK, unlike the real metal; LAK puts this form 16 meV per atom lower than hcp Ti), Si (space group Fd-3m) and graphite (space group P6_3/mmc).", "Magnetism: no moments. No lower state came from starting with parallel spins.", "Band gap (LAK): none, so it is a metal. The density of states at the Fermi level, averaged over about 0.1 eV, is 0.32 per eV per atom."]}, "run_times": {"this_calculation": ["VASP, LAK single point, 4 runs (12 atoms): from 2.1 min (36 k-points, spin-polarised, light settings) to 6.3 min (200 k-points, spin-polarised, light settings) on 4 vCPUs (AMD EPYC), summing to 16 min.", "The learned potential PET-OMat, finite-difference Hessian to precondition DFT's relaxation, 2 runs (12 atoms): 6 to 13 s each on 4 vCPUs.", "VASP, LAK relaxation, 2 runs (12 atoms, 3 steps): 4.1 min (200 k-points) and 6.6 min (507 k-points) on 16 vCPUs.", "VASP, LAK single point with band energies (12 atoms, 507 k-points, bands at 90 k-points): 3.0 min on 16 vCPUs (AMD EPYC).", "Together these used 4.8 vCPU-hours."]}}